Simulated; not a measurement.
{"formula": "AuGeTe", "space_group": "Pmn2_1", "property": "band gap", "method": {"name": "HSE06, without phonons or spin–orbit coupling, but for the values that name the coupling", "program": "dft", "known_error": "In our tests HSE06 closed several narrow gaps, of up to 0.3 eV, and an optical one of 0.75 eV. A zero can also be false where the real crystal has a lower symmetry."}, "notes": ["The calculation keeps the crystal's symmetry, so it could miss a gap that needs orbitals or charges to order, or atoms to pair."], "structure": {"cell": {"a": 4.167, "b": 8.389, "c": 4.39}, "sites": [["Au", "2a", 0, 0.1867, 0], ["Ge", "2a", 0, 0.892, 0.2027], ["Te", "2a", 0, 0.659, 0.7854]], "relaxed_in": "r²SCAN+rVV10", "starting_structure": "a calculated one from the Alexandria database"}, "values": {"band_gap_eV": 0.0, "band_gap_with_spin_orbit_eV": 0.0}, "ground_state": {"method": "r²SCAN+rVV10", "program": "dft", "energy_above_hull_meV_per_atom": 38, "band_gap_eV": 0.0, "band_gap_with_spin_orbit_eV": 0.0, "magnetic_order": "none"}, "notes_on_the_results": {"notes": ["When HSE06 is made self-consistent with spin–orbit coupling, there is still no gap."]}, "run_times": {"this_property": ["HSE06 single point with band energies (6 atoms, 108 k-points, bands at 12 k-points): 86 s on 16 vCPUs (AMD EPYC).", "r²SCAN+SOC single point with band energies (6 atoms, 180 k-points, with a search for the band edges over many further k-points): 19 s on 16 vCPUs (AMD EPYC).", "HSE06+SOC single point with band energies (6 atoms, 108 k-points, bands at 4 k-points): 3.3 min on 16 vCPUs (AMD EPYC).", "r²SCAN single point, 2 runs (6 atoms): 7 s (64 k-points) and 24 s (576 k-points) on 4 vCPUs (AMD EPYC).", "r²SCAN single point with band energies (6 atoms, 294 k-points, bands at 263 k-points): 9 s on 16 vCPUs (AMD EPYC).", "Together these used 85 vCPU-minutes."]}}